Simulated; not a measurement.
{"material": "AlN with In on 12.5% of the cation sites and Y on 12.5% of the cation sites, stress-free", "series": ["AlN with 6 X on cation sites and 6 Y on cation sites, in a cell of 48 formula units, stress-free: the element X changes", "AlN with n In on cation sites and n Y on cation sites, in a cell of 48 formula units, stress-free: the number n changes", "AlN with 6 In on cation sites and 6 X on cation sites, in a cell of 48 formula units, stress-free: the element X changes"], "method": "Plane-wave PAW DFT in our DFT code, with static nuclei, in a neutral periodic cell of 48 formula units, Al36In6Y6N48. Structures were searched with the learned potential PET-MAD, which also proposed the steps, and relaxed on r²SCAN+rVV10's forces at the k-point (¼, ¼, ¼). Values in r²SCAN, PBEsol and LDA are each relaxed again in that functional, on its own lattice, and HSE06's are single points on the r²SCAN+rVV10 structures. Energies, gaps and charges are taken on four k-points that include Γ, after a search for lower electronic states, which also tries spin in the main method, and in the others if the gap is narrow. A gap is between the last filled and the first empty level there, a defect's included. The smooth cutoff is centred at 570 eV, or 510 eV in HSE06. The cell's size and c/a are free, and it keeps its hexagonal or cubic shape. The cations are in one fixed quasi-random arrangement. VASP 6.6.1 repeated the r²SCAN+rVV10 points at (¼, ¼, ¼) and 600 eV. Coordinations are Hoppe's effective ones, with their weighted bond lengths. The layered structure is the wurtzite's own cell, relaxed with each column's mean buckling held at zero, so it needn't be a minimum. Rock salt and zinc blende have a quasi-random arrangement of their own. Two cells' levels are lined up by the mean electrostatic potential at their N atoms. There is no vibrational, surface or interface energy.", "known_errors": ["The checks against measurements give mean differences, for r²SCAN+rVV10 unless another method is named. Our marks were set beforehand. A value's is in brackets, and changes between compositions or stresses have to be within 50% of their size, with 80% going the right way.", "The lattice constant a, against AlScN and GaScN films: 0.8% off on 13 values (mark 1%); the changes are 31% off; 9 of 9 go the right way. This met our marks.", "The ratio c/a, against AlScN, AlBN, GaScN and ZnMgO films: 0.9% off on 20 values (mark 1.5%); the changes are 33% off; 12 of 12 go the right way. This met our marks.", "The HSE06 gap, against AlScN, AlBN, AlYN and ZnMgO films: 12% off on 13 values (mark 10%); the changes are 39% off; 7 of 8 go the right way. This missed our marks.", "The dopant's share past which rock salt is lower than wurtzite, against where it first appears in films: 33% off on 4 values (mark 25%). This missed our marks. It's 49% against 35 to 40% in AlScN, 37% against 58% in ZnMgO, and 19% against 30% in AlCrN.", "Other dopants weren't checked, nor the effects of vacancies or strain.", "VASP's r²SCAN+rVV10 differs by 1% on 7 energies (of 339 meV per formula unit on average).", "In undoped crystals, on 33 energies (of 350 meV per formula unit on average), the differences from the RPA are 3% for r²SCAN+rVV10, 5% for r²SCAN, 9% for PBEsol, 6% for LDA and 4% for HSE06.", "A doped cell's stress-free phases are searched twice, the second time harder. So a lower form may remain.", "Another quasi-random arrangement of the dopants changed 36 energies between phases by 5% on average, and 27 meV per formula unit at most."], "energy_over_the_wurtzite_phase_meV_per_formula_unit": {"layered hexagonal (held flat)": {"r²SCAN+rVV10": 254.7, "r²SCAN": 263.6, "PBEsol": 215.8, "LDA": 217.6, "HSE06": 252.6, "r²SCAN+rVV10 in VASP": 255.2, "methods_agree_on_the_sign": "yes"}, "rock salt": {"r²SCAN+rVV10": 403.2, "r²SCAN": 446.2, "PBEsol": 317.0, "LDA": 312.4, "HSE06": 412.3, "r²SCAN+rVV10 in VASP": 402.6, "methods_agree_on_the_sign": "yes"}, "zinc blende": {"r²SCAN+rVV10": 58.3, "r²SCAN": 58.3, "PBEsol": 52.6, "LDA": 52.9, "HSE06": 62.3, "r²SCAN+rVV10 in VASP": 57.0, "methods_agree_on_the_sign": "yes"}}, "lowest_of_these": {"r²SCAN+rVV10": "wurtzite", "r²SCAN": "wurtzite", "PBEsol": "wurtzite", "LDA": "wurtzite", "HSE06": "wurtzite", "r²SCAN+rVV10 in VASP": "wurtzite"}, "changes": {"from": "AlN, stress-free", "the layered hexagonal (held flat) phase's energy over the wurtzite phase's, in meV per formula unit": {"r²SCAN+rVV10": 37.3, "r²SCAN": 36.2, "PBEsol": 31.1, "LDA": 36.4, "HSE06": 36.7, "methods_agree_on_the_sign": "yes"}, "the rock salt phase's energy over the wurtzite phase's, in meV per formula unit": {"r²SCAN+rVV10": 102.3, "r²SCAN": 104.0, "PBEsol": 108.3, "LDA": 118.4, "HSE06": 121.9, "methods_agree_on_the_sign": "yes"}, "the zinc blende phase's energy over the wurtzite phase's, in meV per formula unit": {"r²SCAN+rVV10": 10.4, "r²SCAN": 10.0, "PBEsol": 8.1, "LDA": 7.8, "HSE06": 10.0, "methods_agree_on_the_sign": "yes"}, "the wurtzite phase's gap, in eV": {"r²SCAN+rVV10": -1.79, "r²SCAN": -1.79, "PBEsol": -1.53, "LDA": -1.67, "HSE06": -1.75, "methods_agree_on_the_sign": "yes"}, "the wurtzite phase's last filled and first empty levels, in eV": {"HSE06": [0.36, -1.38]}}, "phases": {"wurtzite": {"search": "PET-MAD relaxed 51 starts, of which 51 kept this phase, and r²SCAN+rVV10 refined 2.", "r²SCAN+rVV10": {"a_A": 3.243, "c_A": 5.146, "c_over_a": 1.587, "mean_u": 0.3846, "least_and_most_buckling_of_a_column_A": [0.3, 0.71], "volume_per_cation_site_A3": 23.44, "by_element": {"Al": {"coordination": 4.0, "bond_A": 1.909, "bader_charge_e": 2.49}, "Y": {"coordination": 4.0, "bond_A": 2.204, "bader_charge_e": 1.97}, "In": {"coordination": 4.0, "bond_A": 2.14, "bader_charge_e": 1.54}, "N": {"coordination": 3.6, "bond_A": 1.938, "bader_charge_e": -2.31}}}, "r²SCAN": {"a_A": 3.248, "c_A": 5.155}, "PBEsol": {"a_A": 3.248, "c_A": 5.151}, "LDA": {"a_A": 3.222, "c_A": 5.109}, "gap_eV": {"r²SCAN+rVV10": 3.1, "r²SCAN": 3.11, "PBEsol": 2.58, "LDA": 2.75, "HSE06": 3.88}}, "layered hexagonal (held flat)": {"r²SCAN+rVV10": {"a_A": 3.429, "c_A": 4.41, "c_over_a": 1.286, "mean_u": 0.5, "least_and_most_buckling_of_a_column_A": [0.0, 0.0], "volume_per_cation_site_A3": 22.46, "by_element": {"Al": {"coordination": 4.2, "bond_A": 1.959, "bader_charge_e": 2.51}, "Y": {"coordination": 4.7, "bond_A": 2.228, "bader_charge_e": 1.97}, "In": {"coordination": 4.8, "bond_A": 2.17, "bader_charge_e": 1.61}, "N": {"coordination": 4.1, "bond_A": 1.995, "bader_charge_e": -2.33}}}, "r²SCAN": {"a_A": 3.433, "c_A": 4.421}, "PBEsol": {"a_A": 3.439, "c_A": 4.397}, "LDA": {"a_A": 3.414, "c_A": 4.356}, "gap_eV": {"r²SCAN+rVV10": 2.39, "r²SCAN": 2.4, "PBEsol": 1.93, "LDA": 2.12, "HSE06": 3.11}, "last_filled_and_first_empty_levels'_shifts_from_the_wurtzite_phase_eV": {"HSE06": [0.98, 0.2]}}, "rock salt": {"search": "PET-MAD relaxed 59 starts, of which 59 kept this phase, and r²SCAN+rVV10 refined 2.", "r²SCAN+rVV10": {"a_A": 4.268, "volume_per_cation_site_A3": 19.43, "by_element": {"Al": {"coordination": 5.5, "bond_A": 2.058, "bader_charge_e": 2.52}, "Y": {"coordination": 5.9, "bond_A": 2.279, "bader_charge_e": 1.99}, "In": {"coordination": 5.7, "bond_A": 2.222, "bader_charge_e": 1.67}, "N": {"coordination": 5.3, "bond_A": 2.091, "bader_charge_e": -2.34}}}, "r²SCAN": {"a_A": 4.276}, "PBEsol": {"a_A": 4.27}, "LDA": {"a_A": 4.235}, "gap_eV": {"r²SCAN+rVV10": 3.19, "r²SCAN": 3.22, "PBEsol": 2.65, "LDA": 2.62, "HSE06": 3.92}, "last_filled_and_first_empty_levels'_shifts_from_the_wurtzite_phase_eV": {"HSE06": [0.61, 0.65]}}, "zinc blende": {"search": "PET-MAD relaxed 51 starts, of which 51 kept this phase, and r²SCAN+rVV10 refined 2.", "r²SCAN+rVV10": {"a_A": 4.547, "volume_per_cation_site_A3": 23.51, "by_element": {"Al": {"coordination": 4.0, "bond_A": 1.91, "bader_charge_e": 2.48}, "Y": {"coordination": 4.0, "bond_A": 2.203, "bader_charge_e": 1.96}, "In": {"coordination": 4.0, "bond_A": 2.135, "bader_charge_e": 1.48}, "N": {"coordination": 3.6, "bond_A": 1.939, "bader_charge_e": -2.29}}}, "r²SCAN": {"a_A": 4.555}, "PBEsol": {"a_A": 4.553}, "LDA": {"a_A": 4.517}, "gap_eV": {"r²SCAN+rVV10": 3.01, "r²SCAN": 3.03, "PBEsol": 2.48, "LDA": 2.65, "HSE06": 3.79}, "last_filled_and_first_empty_levels'_shifts_from_the_wurtzite_phase_eV": {"HSE06": [-0.07, -0.16]}}}, "r²SCAN+rVV10_structure_of_the_wurtzite_phase": {"cell_A": [[9.73, 0.0, 0.0], [0.0, 11.235, 0.0], [0.0, 0.0, 10.291]], "fractional_positions": {"Al": "0.9985 0.0082 0.9972; 0.1561 0.2526 0.0034; 0.9967 0.1606 0.2486; 0.1618 0.4106 0.2437; 0.9914 0.0025 0.5011; 0.1488 0.2525 0.4963; 0.9941 0.1682 0.7495; 0.1535 0.4140 0.7557; 0.9979 0.4993 0.9938; 0.0051 0.6748 0.2551; 0.1577 0.9251 0.2605; 0.9920 0.4978 0.5051; 0.1571 0.7565 0.5044; 0.9873 0.6627 0.7435; 0.1563 0.9227 0.7451; 0.3273 0.1742 0.2616; 0.5062 0.4043 0.2577; 0.5119 0.2470 0.4912; 0.3319 0.4917 0.0066; 0.5042 0.7511 0.9964; 0.5050 0.9254 0.2590; 0.5074 0.7535 0.5100; 0.5065 0.9150 0.7456; 0.8384 0.2444 0.9935; 0.6737 0.1571 0.2628; 0.6767 0.9958 0.5010; 0.8343 0.2495 0.5062; 0.6784 0.1598 0.7396; 0.8374 0.4154 0.7518; 0.6655 0.5044 0.9947; 0.8352 0.7479 0.9925; 0.8439 0.9188 0.2517; 0.6767 0.5010 0.5105; 0.8338 0.7505 0.5058; 0.6758 0.6712 0.7522; 0.8391 0.9158 0.7461", "Y": "0.1447 0.7542 0.9930; 0.5126 0.2518 0.0087; 0.3342 0.6695 0.2387; 0.3266 0.4934 0.4893; 0.8421 0.4111 0.2435; 0.6722 0.6740 0.2447", "In": "0.3315 0.0006 0.0088; 0.3334 0.0000 0.4926; 0.3262 0.1666 0.7429; 0.5054 0.4143 0.7443; 0.3310 0.6701 0.7531; 0.6766 0.9925 0.0009", "N": "0.0015 0.0034 0.1872; 0.1568 0.2468 0.1912; 0.9924 0.1636 0.4371; 0.1319 0.4076 0.4257; 0.9951 0.0067 0.6862; 0.1432 0.2579 0.6824; 0.9998 0.1698 0.9371; 0.1614 0.4155 0.9432; 0.0254 0.5197 0.1770; 0.1518 0.7696 0.2072; 0.9958 0.6638 0.4445; 0.1434 0.9159 0.4433; 0.9981 0.4994 0.6913; 0.1425 0.7585 0.6951; 0.9707 0.6490 0.9229; 0.1508 0.9366 0.9255; 0.3310 0.0063 0.2234; 0.5054 0.2377 0.2249; 0.3263 0.1909 0.4463; 0.5288 0.4100 0.4419; 0.3329 0.9801 0.6988; 0.5187 0.2356 0.6765; 0.3162 0.1806 0.9494; 0.5000 0.4354 0.9462; 0.3364 0.4681 0.1981; 0.5031 0.7809 0.1748; 0.3327 0.6912 0.4608; 0.5215 0.9107 0.4414; 0.3115 0.4891 0.6991; 0.5181 0.7539 0.6934; 0.3437 0.6577 0.9719; 0.4999 0.9049 0.9267; 0.6732 0.9973 0.2097; 0.8306 0.2248 0.1799; 0.6770 0.1602 0.4472; 0.8320 0.4146 0.4601; 0.6734 0.9952 0.6884; 0.8353 0.2516 0.6908; 0.6907 0.1647 0.9199; 0.8320 0.4119 0.9469; 0.6485 0.4891 0.1767; 0.8591 0.7626 0.1777; 0.6689 0.6653 0.4608; 0.8366 0.9123 0.4403; 0.6870 0.5103 0.6956; 0.8338 0.7538 0.6895; 0.6687 0.6702 0.9447; 0.8564 0.9064 0.9310"}}, "run_times": ["one phase's search with PET-MAD, and its r²SCAN+rVV10 relaxations in our DFT code, 6 runs (96 atoms): 131 to 303 s each on 8 vCPUs (AMD EPYC, AMD EPYC 9755, Intel Xeon).", "one route's r²SCAN+rVV10 relaxations and elastic bands in our DFT code, with starts and steps from PET-MAD (96 atoms): 712 s on 8 vCPUs (AMD EPYC 9755).", "r²SCAN+rVV10 single points in our DFT code, with a search for lower electronic states and Bader charges (96 atoms): 711 s on 8 vCPUs (AMD EPYC 9755).", "the phases, bands and saddle relaxed again in r²SCAN, in our DFT code, with steps from PET-MAD (96 atoms): 314 s on 8 vCPUs (AMD EPYC 9755).", "r²SCAN single points in our DFT code, with a search for lower electronic states (96 atoms): 299 s on 8 vCPUs (AMD EPYC 9755).", "the phases, bands and saddle relaxed again in PBEsol, in our DFT code, with steps from PET-MAD (96 atoms): 453 s on 8 vCPUs (AMD EPYC 9755).", "PBEsol single points in our DFT code, with a search for lower electronic states (96 atoms): 71 s on 8 vCPUs (AMD EPYC 9755).", "the phases, bands and saddle relaxed again in LDA, in our DFT code, with steps from PET-MAD (96 atoms): 457 s on 8 vCPUs (AMD EPYC 9755).", "LDA single points in our DFT code, with a search for lower electronic states (96 atoms): 70 s on 8 vCPUs (AMD EPYC 9755).", "HSE06 single points in our DFT code, with a search for lower electronic states (96 atoms): 35 s on one H100."]}